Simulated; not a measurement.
{"material": "amorphous Zn₆₉Ga₂₂In₉ oxide", "family": "amorphous oxide semiconductors", "design": {"base": "Zn", "second": "In", "second_percent": 9, "third": "Ga", "third_percent": 22, "fourth": null, "fourth_percent": 0}, "nominal_atomic_percent": {"Ga": 10.21, "In": 4.18, "O": 53.6, "Zn": 32.02}, "method": "One cell of this glass, which learned potentials quenched from the melt and DFT then relaxed. One cell's values scatter about the glass's. Springs kept the hot anions from pairing. So fast a quench leaves more disorder than a real glass has, and the composition may really crystallise or unmix. VASP then calculated the cells in r²SCAN+rVV10 at one k-point, without spin. A cell counts as relaxed if no force is over 0.15 eV/Å. A learned potential proposes how the ions follow a strain or a field, and directions in which it slides are pinned. That can leave one cell's modulus a fifth too high. The moduli are Voigt's averages, an upper bound. Neighbours are counted within 1.32 times the cation's usual distance to its three nearest anions, and their means are over the cations. The mean bond length averages each kind of bond's median. The formation energy is from the elements' crystals and molecules, whose runs had their own cutoff and k-meshes, with no correction. The electrons' responses are plain r²SCAN's. ε∞ is from our DFT code, by perturbation theory on a 3×3×3 mesh, with the cells as VASP had relaxed them. The ions' part of κ is VASP's, with Born charges from a finite field at one k-point. The spectrum is VASP's, of independent electrons on a 3×3×3 mesh, with the empty bands raised by HSE06's shift. Tauc's line is fitted where α is 30,000 to 200,000 per cm, and no gap is given where it ends well below the cells' lowest transitions. The index is at 633 nm, from our DFT code's ε∞, with that spectrum's dispersion.", "check_against_measurements": {"summary": "Against measurements on dense films and bulk glasses of oxides and oxynitrides, this method's mean error, and its root-mean-square error in a change, were: density 1% low and 5% (45 cases); Young's modulus 18% low and 21% (29 cases); index 1% high and 3% (34 cases); dielectric constant κ 3% low and 37% (76 cases); Tauc gap 13% low and 23% (31 cases, and 1 with no value). Over amorphous materials of all sorts, they were 1% high and 2% for 50 bond lengths, and 1% high and 13% for 53 coordination numbers. No formation energy or thermal conductivity was compared. Those cases had ε∞ from VASP's finite field at one k-point, so the index and κ with our DFT code's ε∞ haven't been compared with measurements.", "properties": {"density": {"bar": "met", "least_change_taken_as_resolved": "12%"}, "Young's modulus": {"bar": "missed, with an error in a change of 21% (23% among films), against a bar of 11% and 64% for predicting no change", "least_change_taken_as_resolved": "26%"}, "refractive index": {"bar": "missed, with an error in a change of 4.1% among films, against a bar of 3.5% and 19% for predicting no change", "least_change_taken_as_resolved": "7%"}, "dielectric constant κ": {"bar": "missed, with an error in a change of 37% (45% among films), against a bar of 15% and 90% for predicting no change", "least_change_taken_as_resolved": "57%"}, "mean bond length": {"bar": "missed, with an error in a change of 2.7% among films, against a bar of 2% and 22% for predicting no change", "least_change_taken_as_resolved": "4%"}, "mean coordination number": {"bar": "missed, with an error in a change of 13% (15% among films), against a bar of 10% and 69% for predicting no change", "least_change_taken_as_resolved": "17%"}}}, "atoms_in_the_cell": {"Ga": 10, "In": 4, "O": 53, "Zn": 32}, "density_g_per_cm3": 5.524, "youngs_modulus_gpa": 76.301, "mean_coordination": 4.304, "mean_bond_length_angstrom": 1.972, "formation_energy_ev_per_atom": -1.656, "static_dielectric_constant": 14.179, "refractive_index": 2.081, "bulk_modulus_gpa": 100.187, "shear_modulus_gpa": 27.785, "electronic_dielectric_constant": 4.087, "hse06_gap_between_levels_at_gamma_ev": 2.517, "failures": [], "structure_from_the_learned_potential": {"cubic_cell_side_angstrom": 10.752, "positions_angstrom": {"Ga": [[0.025, 0.07, 3.404], [8.137, 10.266, 0.991], [9.642, 5.068, 0.065], [7.45, 5.774, 8.697], [4.096, 6.75, 3.347], [1.697, 10.376, 6.277], [6.725, 4.327, 3.702], [6.616, 8.842, 9.356], [2.159, 4.625, 4.559], [1.916, 6.372, 0.062]], "In": [[4.349, 2.028, 5.037], [4.72, 4.432, 9.019], [4.641, 0.114, 7.651], [0.755, 5.623, 7.335]], "O": [[10.358, 7.032, 3.849], [0.82, 9.765, 4.775], [2.881, 2.59, 1.421], [1.79, 6.072, 5.58], [1.482, 10.445, 2.169], [6.223, 9.366, 3.914], [5.429, 7.003, 2.026], [5.918, 1.22, 6.226], [8.684, 3.597, 0.625], [3.107, 0.84, 6.393], [0.658, 3.99, 3.526], [5.844, 3.961, 2.146], [8.411, 9.913, 6.395], [9.902, 1.214, 4.679], [8.673, 0.518, 10.309], [6.566, 4.631, 7.53], [0.773, 3.665, 8.089], [7.313, 0.726, 2.093], [10.293, 1.586, 2.171], [5.559, 3.788, 5.077], [4.165, 0.478, 3.707], [3.263, 2.909, 8.939], [5.873, 2.657, 9.874], [0.906, 7.115, 1.492], [7.629, 5.939, 3.902], [4.979, 9.194, 6.437], [8.405, 2.121, 7.553], [6.385, 5.6, 10.25], [0.606, 0.779, 7.257], [7.575, 7.593, 8.345], [3.265, 0.196, 9.229], [0.689, 4.634, 0.469], [9.175, 5.155, 9.005], [3.041, 8.218, 3.683], [2.258, 8.811, 7.105], [1.296, 6.552, 9.125], [6.346, 10.551, 8.795], [8.042, 3.162, 4.326], [3.036, 5.273, 3.045], [0.552, 9.587, 9.781], [2.737, 3.254, 5.535], [4.478, 0.092, 0.913], [10.53, 7.494, 6.899], [3.519, 5.251, 0.038], [0.716, 1.726, 10.455], [9.65, 9.708, 2.054], [8.952, 6.445, 1.056], [3.025, 7.939, 0.48], [4.889, 8.188, 9.348], [7.228, 8.782, 0.374], [9.89, 4.589, 6.101], [4.023, 5.864, 7.654], [5.117, 6.71, 4.848]], "Zn": [[7.36, 1.4, 9.115], [9.847, 7.801, 2.083], [0.271, 10.516, 0.617], [6.693, 10.137, 5.697], [6.788, 3.683, 0.499], [0.913, 8.325, 8.468], [9.586, 3.564, 7.864], [7.043, 2.915, 6.328], [1.293, 0.466, 9.061], [1.622, 3.409, 9.899], [3.98, 7.789, 7.499], [4.692, 6.891, 0.134], [9.505, 0.7, 6.577], [2.11, 2.469, 7.242], [7.12, 6.851, 1.066], [0.993, 2.868, 1.815], [5.661, 10.615, 2.466], [4.194, 1.64, 10.349], [0.954, 7.82, 5.14], [10.047, 3.177, 4.742], [0.573, 5.696, 2.68], [8.498, 1.698, 3.164], [4.255, 9.365, 4.636], [5.156, 5.381, 6.196], [3.965, 4.164, 1.677], [3.071, 0.803, 2.12], [6.624, 7.538, 3.863], [2.102, 8.602, 2.059], [9.625, 2.017, 0.245], [8.911, 8.342, 7.198], [3.746, 9.501, 10.403], [9.249, 5.903, 4.902]]}}, "structure_relaxed_by_dft": {"cubic_cell_side_angstrom": 10.719, "positions_angstrom": {"Ga": [[10.717, 0.068, 3.394], [8.089, 10.246, 0.994], [9.632, 5.06, 0.068], [7.441, 5.753, 8.67], [4.086, 6.735, 3.333], [1.679, 10.349, 6.253], [6.699, 4.34, 3.707], [6.598, 8.814, 9.318], [2.148, 4.608, 4.52], [1.911, 6.338, 0.071]], "In": [[4.337, 2.021, 5.011], [4.717, 4.411, 8.99], [4.622, 0.117, 7.633], [0.8, 5.596, 7.312]], "O": [[10.339, 7.021, 3.846], [0.809, 9.739, 4.752], [2.887, 2.565, 1.366], [1.825, 6.055, 5.559], [1.46, 10.411, 2.149], [6.221, 9.355, 3.896], [5.418, 6.981, 2.019], [5.901, 1.227, 6.206], [8.668, 3.59, 0.635], [3.101, 0.83, 6.364], [0.648, 3.968, 3.496], [5.829, 3.935, 2.149], [8.395, 9.871, 6.354], [9.855, 1.216, 4.677], [8.661, 0.505, 10.268], [6.533, 4.615, 7.506], [0.791, 3.649, 8.086], [7.263, 0.772, 2.069], [10.25, 1.59, 2.167], [5.507, 3.791, 5.057], [4.14, 0.468, 3.694], [3.285, 2.883, 8.871], [5.858, 2.648, 9.854], [0.886, 7.104, 1.482], [7.627, 5.942, 3.909], [4.968, 9.165, 6.423], [8.379, 2.121, 7.542], [6.366, 5.582, 10.225], [0.598, 0.794, 7.237], [7.554, 7.568, 8.303], [3.242, 0.185, 9.203], [0.707, 4.613, 0.483], [9.167, 5.141, 8.976], [3.012, 8.193, 3.69], [2.24, 8.771, 7.061], [1.282, 6.534, 9.1], [6.322, 10.529, 8.775], [8.012, 3.169, 4.341], [3.027, 5.257, 3.007], [0.521, 9.562, 9.744], [2.698, 3.214, 5.483], [4.463, 0.067, 0.906], [10.508, 7.441, 6.858], [3.513, 5.21, 0.019], [0.721, 1.728, 10.427], [9.589, 9.695, 2.076], [8.933, 6.422, 1.076], [3.025, 7.896, 0.493], [4.869, 8.146, 9.303], [7.201, 8.745, 0.376], [9.894, 4.572, 6.099], [3.958, 5.824, 7.641], [5.104, 6.707, 4.846]], "Zn": [[7.333, 1.412, 9.095], [9.808, 7.797, 2.096], [0.245, 10.496, 0.608], [6.675, 10.119, 5.68], [6.775, 3.664, 0.51], [0.888, 8.301, 8.439], [9.579, 3.542, 7.85], [7.027, 2.919, 6.302], [1.29, 0.47, 9.03], [1.666, 3.392, 9.874], [3.954, 7.752, 7.465], [4.689, 6.857, 0.123], [9.462, 0.701, 6.577], [2.104, 2.459, 7.207], [7.106, 6.822, 1.078], [0.992, 2.858, 1.791], [5.632, 10.579, 2.455], [4.177, 1.627, 10.328], [0.999, 7.798, 5.11], [10.027, 3.168, 4.74], [0.54, 5.681, 2.668], [8.456, 1.71, 3.163], [4.234, 9.342, 4.633], [5.11, 5.37, 6.184], [3.963, 4.139, 1.663], [3.049, 0.782, 2.102], [6.621, 7.533, 3.883], [2.086, 8.576, 2.059], [9.598, 2.015, 0.236], [8.896, 8.296, 7.149], [3.729, 9.452, 10.368], [9.242, 5.912, 4.93]]}}, "run_times": ["r²SCAN response to a field in our DFT code, 4 runs (97 to 99 atoms): 25 to 31 s each on one H100."]}